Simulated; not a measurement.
{"formula": "MgMo6Te6", "space_group": "C2/m", "property": "one free layer's structure and bands, and the energy to peel it off the crystal", "method": {"name": "r²SCAN+rVV10", "program": "dft", "known_error": "In our tests its exfoliation energies lay within the wide scatter of measurements for three crystals and 35% under the one measurement for a fourth, and of gapless layers only graphene has been compared, whose work function it put 0.3 eV too low."}, "notes": ["The layer's values leave out spin–orbit coupling.", "The shortest contact between the crystal's layers is Te–Te.", "The layer was relaxed with about 14 Å of vacuum between its images, keeping its symmetry, and wasn't tested for distortions or unstable vibrations. Its cell is converged to about 0.3% by its stress, with any steps made between relaxations in fixed cells.", "The space group and the ground state are the bulk crystal's, as are the sizes of the errors in the later notes, though their warnings about the method hold for the layer too."], "caution": "Some of these results are doubtful; see the notes after them.", "structure": {"free_layer": {"layer_group_in_its_standard_setting": "c2/m11", "cell": {"a": 4.554, "b": 9.314, "gamma": 104.15}, "columns": ["element", "x", "y", "height_Å"], "atoms": [["Mg", 0.0, 0.0, 0.0], ["Mo", 0.739, 0.4779, -1.507], ["Mo", 0.3173, 0.6346, -0.917], ["Mo", 0.1721, 0.3442, -0.573], ["Mo", 0.8279, 0.6558, 0.573], ["Mo", 0.6827, 0.3654, 0.917], ["Mo", 0.261, 0.5221, 1.507], ["Te", 0.2273, 0.4546, -3.195], ["Te", 0.8929, 0.7857, -2.066], ["Te", 0.583, 0.1661, -1.393], ["Te", 0.4169, 0.8339, 1.393], ["Te", 0.1071, 0.2143, 2.066], ["Te", 0.7727, 0.5454, 3.195]], "relaxed_in": "r²SCAN+rVV10"}, "bulk_crystal": {"cell": {"a": 17.92, "b": 4.55, "c": 9.359, "beta": 120.63}, "sites": [["Mg", "2a", 0, 0, 0], ["Mo", "4i", 0.1529, 0, 0.378], ["Mo", "4i", 0.2861, 0, 0.6871], ["Mo", "4i", 0.3125, 0, 0.4351], ["Te", "4i", 0.1192, 0, 0.6399], ["Te", "4i", 0.1783, 0, 0.0966], ["Te", "4i", 0.4641, 0, 0.7526]], "relaxed_in": "r²SCAN+rVV10", "starting_structure": "a guess, made by putting other elements into another crystal's structure, and relaxing or resizing it with learned potentials"}}, "values": {"exfoliation_energy_meV_per_Å2": 20.9, "exfoliation_energy_meV_per_atom": 66, "layer_band_gap_eV": 0.0, "layer_states_at_fermi_level_per_eV_per_atom": 0.16, "layer_band_overlap_eV": 0.17, "layer_work_function_eV": 4.44, "layer_magnetic_order": "none", "layer_thickness_between_outermost_nuclei_Å": 6.39, "layer_strain_when_freed_percent": {"least": -0.5, "greatest": 0.1}, "layer_spacing_in_the_crystal_Å": 7.95, "shortest_contact_between_layers_Å": 3.7}, "ground_state": {"method": "r²SCAN+rVV10", "program": "dft", "energy_above_hull_meV_per_atom": 0, "magnetic_order": "none"}, "notes_on_the_results": {"notes": ["The layer's bands overlap only slightly, and the method makes gaps too narrow, so the real layer may have one."]}, "run_times": {"this_property": ["r²SCAN+rVV10 single point, 16 runs (13 atoms): from 14 s (72 k-points, cell with vacuum) to 64 s (648 k-points) on 16 vCPUs (AMD EPYC), summing to 12 min.", "r²SCAN+rVV10 relaxation in a fixed cell, 4 runs (13 atoms, 72 k-points, cell with vacuum): from 31 s (4 steps) to 37 s (7 steps) on 16 vCPUs (AMD EPYC), summing to 2.2 min.", "r²SCAN+rVV10 single point with band energies, 2 runs (13 atoms, 72 k-points, cell with vacuum): 25 s (bands at 34 k-points) and 38 s (bands at 109 k-points) on 16 vCPUs (AMD EPYC).", "Together these used 4.2 vCPU-hours."]}}